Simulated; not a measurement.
{"formula": "RhSn", "space_group": "P2_13", "property": "surface energy and work function", "of": {"face": "(1 0 0)", "termination": "RhSn, with Sn at 0.97 Å beneath it as cut"}, "method": {"name": "r²SCAN on a slab", "program": "dft", "known_error": "In our r²SCAN tests, work functions were 0.2 eV too low on average and up to 0.7 (37 faces of 16 crystals), and five elements' mean surface energies within 21% of measurement; compounds' are untested."}, "notes": ["The surface stress is rough: in our test on one face of a metal, it went from 0.8 to 1.9 N/m with the mesh and the thickness.", "The cut breaks 22.6 Rh–Sn (2.69 to 2.84 Å), 15.1 Rh–Rh (3.17 Å) and 15.1 Sn–Sn (3.20 Å) bonds per nm², for the two new faces together.", "The slab is bare and stoichiometric. A learned potential (PET-OMat) chose its cut and starting positions, from which r²SCAN relaxed it. A reconstruction may have been missed, and no other thickness was tried.", "The values leave out spin–orbit coupling.", "The remaining notes are on the crystal's structure and ground state.", "A real form can lie above another if it is made at high pressure or temperature. DFT can also misrank two forms, as r²SCAN puts rutile above anatase, and hcp Co above bcc."], "caution": "The crystal's structure or ground state is in some doubt; see the notes after the results.", "structure": {"cell": {"a": 5.154}, "sites": [["Rh", "4a", 0.1055, 0.1055, 0.1055], ["Sn", "4a", 0.4101, 0.4101, 0.4101]], "relaxed_in": "r²SCAN", "starting_structure": "a measured one from the Crystallography Open Database", "slab": {"atoms": 24, "thickness_A": 15.5, "surface_cell": {"a": 5.15, "b": 5.15, "gamma": 90.0}}}, "values": {"surface_energy_J_per_m2": 1.1, "work_function_eV": 4.44, "tensile_surface_stress_averaged_over_directions_N_per_m": 1.9, "outer_atoms_move_out_from_slab_middle_A": {"Sn": 0.0, "Rh": -0.27}}, "ground_state": {"method": "r²SCAN", "program": "dft", "energy_above_hull_meV_per_atom": 27, "magnetic_order": "none"}, "notes_on_the_results": {"notes": ["The remaining notes are on the crystal's structure and ground state.", "The crystal lies 27 meV per atom above another structure of this formula, one built by analogy with a form of RhGe, in space group Pnma."]}, "run_times": {"this_property": ["The learned potential PET-OMat, screening and relaxations of candidate slabs, 3 runs (at most 112 atoms): from 30 s (1 face) to 86 s (8 faces) on 16 vCPUs (Intel Xeon), summing to 2.7 min.", "r²SCAN relaxation in a fixed cell, 4 runs (cell with vacuum): from 1.9 min (24 atoms, 49 k-points, 4 steps) to 32 min (64 atoms, 15 k-points, 5 steps) on 16 vCPUs, summing to 41 min.", "r²SCAN single point, 5 runs: from 33 s (32 atoms, 64 k-points, cell with vacuum) to 13 min (64 atoms, 40 k-points, cell with vacuum) on 16 vCPUs (AMD EPYC), summing to 18 min.", "r²SCAN single point, 3 runs (8 atoms): from 73 s (1,573 k-points) to 3.4 min (1,408 k-points) on 4 vCPUs (AMD EPYC), summing to 6.8 min.", "Together these used 17 vCPU-hours.", "These runs were for 4 cuts of its faces together."]}}